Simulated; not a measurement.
{"formula": "CsCoHP3O10", "space_group": "C2", "property": "orbital make-up of the electronic states", "method": {"name": "r²SCAN+U (U = 2.3 eV on Co), with Löwdin's projections of the states", "program": "our DFT code", "known_error": "In our tests on eleven compounds of Cr to Ni, VASP's U, which acts on other orbitals than our DFT code's, gave the d states 1 to 9 points more of the valence edge, in one made the lowest empty state another band's, and moved the d states' centre up by up to 0.4 eV and the anion's p down by up to 0.6 in the five where those were compared, while another choice of orbitals often changes a share by 10 to 60% of itself."}, "notes": ["Our DFT code projects the states on free atoms' orbitals, made orthogonal by Löwdin's method, and our own script averages over energy, so counts and shares are approximate.", "A shell's centre is the mean energy of the middle 80% of its filled states, over all its element's atoms, and its marks are the means around their 10% and 90% points. Its count includes its share of the bonds, so a formally empty shell has one too.", "What a shell has below the lowest energy that is counted, as in the 2s bands of N, O and F, is left out, so its count can be short.", "Energies are from the valence-band top, and states are counted down to −12 eV, or −17 for Cs 5p. A shell may have gaps between its marks, so its centre is a mean and needn't be a level. Weight in a distant band can pull a mark far out, and the centre too.", "The U lowers the filled states of the shell that it acts on and raises the empty ones, so these figures depend on its size.", "The shares of the highest filled and the lowest empty state are means over any states that are degenerate with them. Those within 0.3 eV can differ, since a flatter band nearby can outweigh that state.", "The rest of the states lies in shells that aren't named, such as most elements' outer s, or in no orbital, as between the atoms. Most metals' empty p shells aren't projected on, so their neighbours' counts and shares take in part of that weight.", "The empty d shell of Cs isn't projected on, so the other atoms' shares take in part of that weight.", "These states are calculated without spin–orbit coupling, which would split Cs 5p.", "The remaining notes are on the crystal's structure and ground state.", "In our tests on oxides, the gap in r²SCAN with a U missed measured ones by 0.5 eV on average, and was about as often too wide as too narrow.", "r²SCAN+U can choose the wrong magnetic order, or give one to a crystal that really has none."], "caution": "The crystal's structure or ground state is in some doubt; see the notes after the results.", "structure": {"cell": {"a": 9.096, "b": 8.813, "c": 6.302, "beta": 112.45}, "sites": [["Cs", "2a", 0, 0, 0], ["Co", "2b", 0, 0.6668, 0.5], ["H", "2b", 0, 0.2557, 0.5], ["P", "2a", 0, 0.5687, 0], ["P", "4c", 0.1802, 0.3848, 0.3948], ["O", "4c", 0.0587, 0.2586, 0.3591], ["O", "4c", 0.0553, 0.6589, 0.8435], ["O", "4c", 0.1419, 0.4582, 0.1419], ["O", "4c", 0.1503, 0.8328, 0.529], ["O", "4c", 0.1636, 0.5111, 0.5485]], "relaxed_in": "r²SCAN+U (U = 2.3 eV on Co)", "starting_structure": "a calculated one from the Open Quantum Materials Database"}, "values": {"filled_shells": {"Cs 5p": {"electrons_per_atom": 6.0, "centre_eV": -5.52, "lower_mark_eV": -5.8, "upper_mark_eV": -4.5}, "Co 3d": {"electrons_per_atom": 6.7, "centre_eV": -4.77, "lower_mark_eV": -7.3, "upper_mark_eV": -1.1}, "H 1s": {"electrons_per_atom": 0.4, "centre_eV": -7.37, "lower_mark_eV": -9.3, "upper_mark_eV": -4.9}, "P 3p": {"electrons_per_atom": 1.1, "centre_eV": -5.5, "lower_mark_eV": -9.3, "upper_mark_eV": -2.1}, "O 2p": {"electrons_per_atom": 5.0, "centre_eV": -3.0, "lower_mark_eV": -7.2, "upper_mark_eV": -0.7}}, "shares_within_0.3_eV_of_the_valence_band_top_percent": {"O 2p": 93, "Co 3d": 5, "the rest": 2}, "shares_within_0.3_eV_of_the_conduction_band_bottom_percent": {"Co 3d": 82, "O 2p": 15, "P 3p": 1, "the rest": 2}, "shares_of_the_highest_filled_state_percent": {"O 2p": 93, "Co 3d": 5, "the rest": 2}, "shares_of_the_lowest_empty_state_percent": {"Co 3d": 80, "O 2p": 17, "P 3p": 1, "the rest": 2}}, "ground_state": {"method": "r²SCAN+U", "program": "our DFT code", "energy_above_hull_meV_per_atom": 0, "magnetic_order": "antiferromagnetic", "kind_of_order_is_decided_in_this_method": false}, "notes_on_the_results": {"notes": ["The highest energy at which Cs 5p holds most of the states is −5.42 eV, with no empty range between that and the next filled states.", "The remaining notes are on the crystal's structure and ground state.", "The electrons with a U may settle in several states, and this is the lowest that a search found in this cell."]}, "run_times": {"this_property": ["Our DFT code, r²SCAN+U single point with density of states (32 atoms, 48 k-points, 448-point k-mesh for the density of states, spin-polarised): 2.1 min on 16 vCPUs (Intel Xeon)."]}}